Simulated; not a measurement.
{"formula": "SbP2O7", "space_group": "P2_1", "property": "relaxed structure and formation energy", "method": {"name": "r²SCAN", "program": "dft", "known_error": "On oxides and halides in our tests, it missed measured formation enthalpies by 0.07 eV per atom and volumes by 1% on average. Its competing phases and elements may have used any of our builds. Put on one zero, their energies agreed within 0.13 meV per atom in nine of ten, but about one magnetic run in fifty ended in another state."}, "notes": ["A learned potential took the relaxation's first steps, and DFT finished it. No distortion of lower symmetry was looked for, except any that an order of spins or orbitals brings, so the crystal may be unstable against one.", "The values with spin–orbit coupling rest on a further run, with no atom moved and the spins started along c. All the others leave it out.", "The hull is built from a list of measured and predicted phases of these elements, in the same method. Most of those were relaxed by a learned potential and then loosely by DFT, which in a few left the potential's cell as it was.", "A label such as P1 counts that element's sites, in the structure's order.", "The formation energy is relative to rhombohedral Sb, black P (measured enthalpies usually start from red P or else from white P, which lies higher) and O₂ molecules.", "r²SCAN can choose the wrong magnetic order, or give one to a crystal that really has none."], "caution": "Some of these results are doubtful; see the notes after them.", "values": {"formation_energy_eV_per_atom": -1.987, "energy_above_hull_meV_per_atom": 69, "cohesive_energy_eV_per_atom": 4.91, "band_gap_eV": 0.37, "gap_is_direct": false, "least_direct_gap_eV": 0.51, "density_g_per_cm3": 3.48, "volume_Å3_per_atom": 14.11, "magnetic_order": "antiferromagnetic", "kind_of_order_is_decided_in_this_method": true, "net_moment_μB_per_formula_unit": 0.0, "formation_energy_with_spin_orbit_eV_per_atom": -1.982, "band_gap_with_spin_orbit_eV": 0.37, "dimensions_of_bonding": 3, "is_polar": true, "nearest_neighbours_Å": {"P–O": 1.52, "Sb–O": 2.09}, "neighbours": {"Sb": "6 O at 2.09 to 2.15 Å [SbO₆ octahedron, angles 85 to 102°]", "P1 and P2": "4 O at 1.52 to 1.61 Å", "O1, O2, O3, O4, O5 and O7": "1 P at 1.52 to 1.53 Å and 1 Sb at 2.09 to 2.15 Å (P–O–Sb 131 to 148°)", "O6": "2 P at 1.60 and 1.61 Å (130° apart)"}, "lowest_mixture_of_other_formulas": [{"formula": "SbO(PO4)", "space_group": "C2/c", "share_of_atoms": 0.35, "formation_energy_eV_per_atom": -1.939, "structure_is_from": "the Materials Project"}, {"formula": "SbP5O14", "space_group": "Pnma", "share_of_atoms": 0.333, "formation_energy_eV_per_atom": -2.108, "structure_is_by_analogy": true}, {"formula": "Sb2P4O13", "space_group": "C2/c", "share_of_atoms": 0.317, "formation_energy_eV_per_atom": -2.09, "structure_is_by_analogy": true}], "energy_above_that_mixture_meV_per_atom": 56}, "measured": ["Measured on SbP2O7 (P21/c): volume 13.17 Å³/atom (diffraction)."], "structure": {"cell": {"a": 4.97, "b": 8.376, "c": 7.171, "beta": 109.05}, "sites": [["Sb", "2a", 0.2177, 0, 0.2253], ["P", "2a", 0.2052, 0.7302, 0.596], ["P", "2a", 0.3986, 0.3181, 0.02], ["O", "2a", 0.0543, 0.1961, 0.3407], ["O", "2a", 0.1141, 0.8241, 0.4049], ["O", "2a", 0.1848, 0.4542, 0.9779], ["O", "2a", 0.2664, 0.1523, 0.008], ["O", "2a", 0.3719, 0.5791, 0.5881], ["O", "2a", 0.4095, 0.8489, 0.7562], ["O", "2a", 0.4092, 0.82, 0.1078]], "relaxed_in": "r²SCAN", "before_relaxation": {"source": "a calculated one from the Materials Project", "space_group": "P2_1", "cell": {"a": 5.058, "b": 8.515, "c": 7.212, "beta": 108.38}, "sites": [["Sb", "2a", 0.2114, 0, 0.2224], ["P", "2a", 0.2197, 0.7264, 0.5929], ["P", "2a", 0.3984, 0.3194, 0.0228], ["O", "2a", 0.0397, 0.1859, 0.3485], ["O", "2a", 0.127, 0.8214, 0.4031], ["O", "2a", 0.1867, 0.4539, 0.9862], ["O", "2a", 0.2694, 0.1542, 0.0078], ["O", "2a", 0.3945, 0.5808, 0.5828], ["O", "2a", 0.4106, 0.8469, 0.7537], ["O", "2a", 0.4137, 0.8234, 0.1082]]}}, "notes_on_the_results": {"notes": ["Through its 6 O, Sb shares corners with 6 P. Through its 4 O, each P shares corners with 3 Sb and 1 P (P–O–P 130°).", "The crystal lies 69 meV per atom above another structure of this formula, one from the Materials Project in space group Pna2_1. That structure has a formation energy of −2.056 eV per atom and 13.2 Å³ per atom, and is listed with 80 atoms in its primitive cell. On its own mesh of k-points, that structure's gap is 3.1 eV in r²SCAN. The Materials Project or the COD lists a sample in that space group.", "The band gap is indirect, from the zone-boundary point k = (0, 0.5, 0.5) to the zone-boundary point k = (0.5, 0.5, −0.5). The least direct gap lies at a point near k = (0.33, 0.24, −0.27). Here k is in the reciprocal axes of the conventional cell.", "In r²SCAN, a gap as narrow as this crystal's is often half the real one, or less.", "By the formula's charges, its Sb has a partly filled s shell, so in the real crystal those ions may split into two valences, and have no moments. In our tests the lowest forms of BaBiO₃, SrBiO₃ and BiO₂ had two Bi sites and no moments."]}, "run_times": {"relaxation_and_ground_state": ["The learned potential PET-MAD, first guess at the structure, which DFT may not use (20 atoms): 14 s on 4 vCPUs (AMD EPYC).", "r²SCAN single point, 3 runs (20 atoms): from 18 s (72 k-points, light settings) to 32 s (40 k-points, spin-polarised) on 4 vCPUs (AMD EPYC), summing to 68 s.", "r²SCAN single point, 9 runs: from 10 s (20 atoms, 72 k-points, spin-polarised, light settings) to 33 s (20 atoms, 144 k-points, spin-polarised) on 16 vCPUs, summing to 3.0 min.", "r²SCAN relaxation, 3 runs (20 atoms, spin-polarised): from 40 s (72 k-points, 8 steps) to 62 s (144 k-points, 6 steps) on 16 vCPUs (AMD EPYC), summing to 2.7 min.", "r²SCAN single point with band energies, 5 runs (20 atoms, spin-polarised): from 24 s (48 k-points, bands at 13 k-points) to 76 s (144 k-points, bands at 197 k-points) on 16 vCPUs (AMD EPYC), summing to 3.7 min.", "r²SCAN+SOC single point with band energies (20 atoms, 48 k-points, bands at 13 k-points): 33 s on 16 vCPUs (AMD EPYC).", "Together these used 2.7 vCPU-hours."]}}